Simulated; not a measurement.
{"formula": "NaAcCu2Sb2", "space_group": "P-3m1", "property": "band gap", "method": {"name": "HSE06, without phonons or spin–orbit coupling, but for the values that name the coupling", "program": "dft", "known_error": "In our tests HSE06 closed several narrow gaps, of up to 0.3 eV, and an optical one of 0.75 eV. A zero can also be false where the real crystal has a lower symmetry."}, "values": {"band_gap_eV": 0.0, "band_gap_with_spin_orbit_eV": 0.0}, "structure": {"cell": {"a": 4.493, "c": 8.376}, "sites": [["Na", "1a", 0, 0, 0], ["Ac", "1b", 0, 0, 0.5], ["Cu", "2d", "1/3", "2/3", 0.2338], ["Sb", "2d", "1/3", "2/3", 0.7613]], "relaxed_in": "r²SCAN+rVV10", "starting_structure": "a calculated one from the Alexandria database"}, "ground_state": {"method": "r²SCAN+rVV10", "program": "dft", "energy_above_hull_meV_per_atom": 26, "band_gap_eV": 0.0, "band_gap_with_spin_orbit_eV": 0.0, "magnetic_order": "none"}, "notes_on_the_results": {"notes": ["The valence and conduction bands overlap, by at least 0.39 eV.", "When HSE06 is made self-consistent with spin–orbit coupling, any gap is still under 0.05 eV."]}, "run_times": {"this_property": ["HSE06 single point (6 atoms, 144 k-points): 25 s on 16 vCPUs (Intel Xeon).", "HSE06+SOC single point (6 atoms, 144 k-points): 91 min on 32 vCPUs (Intel Xeon).", "Together these used 48 vCPU-hours."]}}